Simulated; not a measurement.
{"formula": "BaSrZrO4", "space_group": "I4mm", "property": "Pockels effect", "method": {"name": "r²SCAN perturbation theory for χ⁽²⁾, the Raman tensors, the Born charges and the vibrations at Γ, in a clamped cell at 0 K and at low optical frequency", "program": "The DFT code, with our own scripts for combining those by Veithen, Gonze and Ghosez's formula", "known_error": "The error of these figures isn't known, since our tests against measurement counted no such run."}, "notes": ["The remaining notes are on the crystal's structure and ground state.", "The gap in r²SCAN is typically 20 to 30% too narrow, by our tests."], "caution": "Some of these results are doubtful; see the notes after them.", "structure": {"cell": {"a": 4.159, "c": 13.121}, "sites": [["Ba", "2a", 0, 0, 0], ["Sr", "2a", 0, 0, 0.2942], ["Zr", "2a", 0, 0, 0.6505], ["O", "2a", 0, 0, 0.4868], ["O", "2a", 0, 0, 0.8095], ["O", "4b", 0, 0.5, 0.1544]], "relaxed_in": "r²SCAN", "starting_structure": "a calculated one from the Alexandria database"}, "values": {"largest_r_pm_per_V": null, "largest_n3r_pm_per_V": null, "largest_n3r_over_the_permittivity_along_the_field_pm_per_V": null}, "ground_state": {"method": "r²SCAN", "program": "dft", "energy_above_hull_meV_per_atom": 48, "magnetic_order": "none"}, "notes_on_the_results": {"notes": ["This run failed a check, so its figures are only in these notes, as calculated, and aren't given as values. A polar vibration, at 19 cm⁻¹, is too near zero to tell whether the crystal would distort, since for such a vibration a real frequency under 29 cm⁻¹ can't be told from an imaginary one. That vibration's kinetic energy is 50% Sr and 48% O. The polar vibrations' springs are so weak, above all that of the one at 19 cm⁻¹, that an error of 0.06 eV/Å² in the force constants could change the result by more than a quarter.", "The electrons' response keeps r²SCAN's own gap, which is about 3.7 eV on its k-mesh, though a mesh can miss the band edges. The cell is clamped, as above its acoustic resonances, so the part that a piezoelectric strain adds is left out.", "r in pm/V, with its electrons' and its ions' parts in brackets, and x, y and z along a, b and c: r₅₁ = +42.4 (−0.09, +42.5), r₃₃ = +1.51 (+0.27, +1.24), r₁₃ = −0.72 (−0.09, −0.64), and symmetry gives the rest.", "The largest coefficient for any polarisation of the light and direction of the field is 42.4 pm/V, for light polarised at θ = 45° from z, at any φ, and a field at θ = 89° and at the light's φ. The clamped permittivity along that field is 560.", "Of that coefficient, taken as positive, the electrons give −0.08 pm/V and the ions +42.5. The ions' largest part comes from the vibration at 19 cm⁻¹ (+43.8 pm/V, with its kinetic energy 50% on Sr and 48% on O). With the force constants stiffer by an assumed error of 0.06 eV/Å², the largest r would be about 15.5 pm/V. With them as much softer, it could change far more.", "The electrons' refractive index n at low frequency is 1.996 for light polarised across c and 2.027 along it. A field E changes the refractive index n by −n³rE/2.", "The product n³r reaches 345 pm/V, for about the same light and field as r.", "The ratio of n³r to the clamped permittivity along the field reaches 1.80 pm/V, for light polarised at θ = 40° from z, at any φ, and a field at θ = 10° and at the light's φ. There n is 2.014, the clamped permittivity is 35.6, and r is 7.86 pm/V, of which the electrons give +0.11 pm/V and the ions +7.75. The ions' largest part comes from the vibration at 19 cm⁻¹ (+7.51 pm/V, with its kinetic energy 50% on Sr and 48% on O). With the force constants stiffer by an assumed error of 0.06 eV/Å², the r in the largest n³r over the permittivity would be about 3.24 pm/V. With them as much softer, it could change far more."]}, "run_times": {"this_property": ["r²SCAN DFPT Raman tensors and χ⁽²⁾ with their ground state (7 atoms, 4×4×4 k-mesh, 6×6×6 k-mesh for the density and further k-points of its own for the field's response): 39 s on 16 vCPUs (Intel Xeon).", "r²SCAN DFPT Γ-point phonons, permittivity and Born charges with their ground state (7 atoms, 100 k-points, further k-points of its own for the field's response): 58 s on 4 vCPUs (Intel Xeon).", "Together these used 14 vCPU-minutes."]}}